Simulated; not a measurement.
{"formula": "Sr3AsN", "space_group": "Pnma", "property": "refractive index and optical absorption", "method": {"name": "r²SCAN+rVV10 by independent particles, moved to HSE06's gap, without excitons, local fields, phonons or spin–orbit coupling", "program": "our DFT code", "known_error": "In our tests on 54 crystals with direct gaps over 1.2 eV, it missed the refractive index measured below the gap by 3% on average, while Abbe numbers were about a quarter too high, and absorption near the edge was often only half the measured."}, "notes": ["The onsets share the error of HSE06's gap. In our tests on 150 semiconductors to which it gave 1 to 4 eV, HSE06 missed the measured gap by 0.3 eV on average, and was up to about 1 eV too narrow in ionic ones.", "The remaining notes are on the crystal's structure and ground state.", "The gap in r²SCAN+rVV10 is typically 20 to 30% too narrow, by our tests."], "caution": "Some of these results are doubtful; see the notes after them.", "values": {"refractive_index_at_long_wavelengths": 2.58, "electronic_permittivity": 6.63, "refractive_index_at_589_nm": 2.91, "refractive_index_at_589_nm_by_polarisation": {"along a": 2.93, "along b": 2.92, "along c": 2.87}, "birefringence_at_long_wavelengths": 0.029, "birefringence_at_589_nm": 0.056, "abbe_number": null, "onset_of_direct_absorption_at_1_per_μm_eV": 1.76, "onset_above_band_gap_eV": 0.16, "onset_of_direct_absorption_at_10_per_μm_eV": 2.81, "direct_absorption_at_589_nm_per_μm": 2.8, "efficiency_of_an_ideal_solar_cell_0.5_μm_thick_by_direct_absorption_percent": 24.3}, "structure": {"cell": {"a": 7.204, "b": 10.139, "c": 7.126}, "sites": [["Sr", "4c", 0.0159, 0.25, 0.0636], ["Sr", "8d", 0.21, 0.0336, 0.7096], ["As", "4c", 0.4642, 0.25, 0.9929], ["N", "4a", 0, 0, 0]], "relaxed_in": "r²SCAN+rVV10", "starting_structure": "a calculated one from the Open Quantum Materials Database"}, "ground_state": {"method": "r²SCAN+rVV10", "program": "our DFT code", "energy_above_hull_meV_per_atom": 0, "magnetic_order": "none"}, "notes_on_the_results": {"notes": ["Every transition is moved up by 0.50 eV, which makes the least direct gap 1.60 eV, as in HSE06. That is also its band gap.", "The transition across r²SCAN+rVV10's least direct gap, at Γ, is weak: its Kane energy 2|p|²/m is 0.05 eV, as a mean over polarisations (0.00 along a, 0.14 along b and 0.00 along c). That is summed over the 2 transitions within about 0.03 eV of the lowest. The first transition at that point whose mean Kane energy is 1 eV or more lies 0.12 eV higher.", "The polarisations' onsets lie close together: their spread, from where one reaches 1 per μm to where all do, is 0.03 eV.", "Up to 9 eV, the mean ε₂, smoothed, has a peak of 11 at 4.3 eV.", "Light of 589 nm lies above the direct gap, so the index there is the real part of a complex one, which we haven't tested and which can change fast with the wavelength. The mean index rises by 0.2474 from 656 to 486 nm, for an Abbe number of 7.7, which doesn't count, since the crystal absorbs at or near those wavelengths.", "Sunlight (AM1.5G) offers 25.4 mA/cm² above the band gap of 1.60 eV, of which a film 500 nm thick on a mirror, with no reflection at its front, absorbs 20.3. With only the radiative loss of a perfect absorber with that gap, a film's efficiency would be 24.3%.", "The remaining notes are on the crystal's structure and ground state.", "An estimate puts this formula's other structure higher. It rests on a stored DFT result in VASP's r²SCAN+rVV10, shifted by a fit to the scale of our DFT code's r²SCAN+rVV10. Only the shift depends on a structure that a learned potential relaxed."]}, "run_times": {"this_property": ["Our DFT code, HSE06 single point (20 atoms, 32 k-points): 24 s on 32 vCPUs (AMD EPYC).", "Our DFT code, r²SCAN+rVV10 single point with independent-particle optics, 2 runs (20 atoms, 36 k-points): 59 s (1 k-point for the optics, 91 empty bands) and 13 min (154 empty bands) on 4 vCPUs (AMD EPYC).", "Together these used 67 vCPU-minutes."]}}